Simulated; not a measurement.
{"material": "amorphous SiO₂/largely crystalline HfO₂ with an oxide layer of 75% Li and 25% Ta", "family": "dipole layers between amorphous silica and largely crystalline hafnia", "design": {"dopant": "Ta", "codopant": "Li", "share": 75}, "added_cations_1e14_per_cm2": {"Li": 5.44, "Ta": 1.81}, "method": "Learned potentials made this structure. NEP89 quenched the two films, and PET-MAD relaxed them, and then, with every mass set to 25 u, melted the middle of the stack at 5000 K, held it at 3200 K for 4.5 ps, cooled it to 1400 K in 9 ps and then to 100 K, and relaxed it. r²SCAN at 500 eV (PAW, Γ point, dipole correction) then relaxed it for up to 12 steps, towards 0.12 eV/Å. Atoms tagged 0 stayed where the potentials put them, and those tagged 2 moved as one body. The undoped stacks' and crystalline oxides' values were calculated beforehand in the DFT code, with the same PAW files. A threshold shift is the vacuum step of a blank, which is the same stack with a layer of HfO₂, less this stack's.", "check_against_measurements": "This method missed its check: for six elements, differences between mean shifts were 0.32 V off, where 0.25 was allowed and predicting no change gives 0.44. That supports a large change's direction, and not its size. The other quantities are unchecked. No measured shift was compared for Li.", "limits": "There is no silicon channel, gate metal or fixed charge, and the layer was put at the interface by hand. The potentials have no explicit long-range electrostatics. PET-MAD's energies favour large dipoles more than r²SCAN's do, so it probably exaggerates differences between layers. The slab's free faces can set its gap. The melt's height is fixed by an assumed volume for each oxide, which the added thickness mostly repeats.", "note": "This is one small glass. Its step scatters from glass to glass by 0.6 to 1.2 V, depending on the layer, so only the mean of many is a prediction. A state's shares are as the DFT code divides it among the atoms, and another division would give other shares.", "zero_of_the_shifts": "The blank only adds HfO₂ to HfO₂, which should shift nothing, yet its vacuum step lies 0.26 ± 0.05 V from that of the stack with no layer, for an unknown cause. So the zero of these shifts is unsure by about that much, and those from the blank were mostly more negative than the measured ones.", "threshold_shift_of_all_cells_V": {"mean": -0.899, "standard_error": 0.077, "cells": 127, "mean_from_the_stack_with_no_layer": -0.644}, "r2SCAN": {"vacuum_step_hafnia_less_silica_eV": 1.168, "slab_gap_eV": 3.276, "highest_filled_state_shares": {"Si": 0.0, "O": 0.96, "Hf": 0.04, "Li": 0.0, "Ta": 0.0}, "lowest_empty_state_shares": {"Si": 0.28, "O": 0.7, "Hf": 0.0, "Li": 0.02, "Ta": 0.0}, "threshold_shift_V": -3.25, "largest_force_left_eV_per_angstrom": 0.078, "dopants": {"Li": {"effective_coordination_number": 3.25, "oxygen_bond_angstrom": 2.008, "share_of_its_oxygens_on_Si": 0.38, "share_of_its_oxygens_on_Hf": 0.67}, "Ta": {"effective_coordination_number": 5.1, "oxygen_bond_angstrom": 1.939, "share_of_its_oxygens_on_Si": 0.27, "share_of_its_oxygens_on_Hf": 0.73}}, "Si_O_Si_bridges": 44, "oxygens_on_one_Si": 8, "O_O_bonds": 0}, "structure_from_the_learned_potentials": {"cell_angstrom": [10.5, 10.5, 28.0], "elements": "Si Si Si O O Si O Si O O O O O Si O Si O Si O O O Si O O Si O O O O O Si Si Si O Si Si O Si O O O O Si O Si O O O O O Si Si O O O Si Si O O O Si O O Si O O O O O O O O Hf O O O Hf O O O O O O O O O O O Hf Hf O O O O Hf O Hf Hf Hf Hf Hf O O O O Hf O Hf O Hf Hf O O O O Hf O O Hf O Hf Hf Hf O O Hf Hf O Hf Hf O O O O Hf O O O O O O O O O Li O O O O O Li O Li Li Li Li O Ta O Ta", "tags": "1000001001111010101000100000111111001100000110100011111111101111011010001222122122122221111112211121212112121222112111222112211122122121112212211111111111111111", "positions_angstrom": [[7.876, 7.138, 13.974], [4.351, 6.326, 8.827], [2.448, 8.462, 7.978], [2.838, 4.144, 6.138], [7.627, 9.33, 5.28], [5.653, 1.527, 7.728], [5.261, 0.634, 8.978], [7.677, 0.293, 5.975], [6.146, 0.677, 6.408], [0.044, 4.892, 12.708], [7.994, 6.926, 12.358], [3.821, 6.165, 10.361], [6.514, 6.516, 14.517], [7.079, 5.138, 6.081], [8.63, 10.072, 11.969], [1.261, 4.443, 6.388], [1.959, 4.063, 10.3], [0.442, 7.311, 6.329], [3.983, 10.206, 11.063], [1.574, 8.473, 6.595], [0.241, 3.421, 5.587], [9.214, 2.897, 5.903], [8.132, 4.298, 11.812], [8.537, 1.519, 5.244], [8.112, 7.9, 5.911], [5.745, 7.101, 8.669], [7.882, 7.853, 7.532], [10.353, 6.924, 7.78], [9.92, 3.868, 10.162], [0.458, 0.238, 10.98], [0.098, 7.595, 9.286], [9.469, 10.187, 10.602], [7.489, 5.737, 11.44], [0.395, 6.209, 10.071], [7.291, 6.694, 8.521], [4.309, 4.074, 6.817], [6.164, 9.621, 12.469], [7.555, 10.005, 13.203], [3.362, 9.729, 8.326], [4.557, 2.524, 7.129], [8.149, 4.062, 5.519], [8.451, 0.153, 7.393], [8.473, 1.536, 8.261], [9.531, 8.693, 9.879], [3.818, 0.24, 9.567], [7.405, 5.312, 7.672], [1.457, 8.439, 9.244], [3.285, 7.091, 7.893], [7.002, 2.208, 8.331], [9.685, 7.836, 5.476], [4.597, 10.042, 12.629], [9.697, 3.85, 11.847], [7.954, 6.177, 9.9], [3.892, 5.664, 13.106], [9.951, 2.336, 12.324], [0.656, 1.241, 12.266], [2.816, 2.813, 10.806], [8.893, 0.946, 9.703], [2.056, 2.089, 12.055], [4.376, 4.826, 8.251], [4.346, 5.25, 11.631], [7.921, 8.745, 14.217], [4.098, 3.608, 11.426], [0.704, 4.699, 9.567], [0.984, 4.418, 8.008], [3.014, 1.681, 9.659], [4.482, 0.801, 13.592], [9.368, 2.627, 7.501], [9.204, 6.486, 14.626], [7.318, 6.586, 5.346], [1.026, 5.926, 5.75], [5.529, 4.662, 5.891], [5.734, 9.755, 18.494], [3.793, 6.365, 20.933], [6.28, 1.118, 22.692], [3.793, 9.864, 20.935], [9.309, 2.937, 18.182], [6.323, 6.365, 20.736], [1.076, 6.361, 20.757], [7.559, 4.233, 18.438], [6.28, 4.616, 22.69], [3.481, 1.111, 22.753], [5.994, 10.284, 16.525], [8.72, 8.112, 22.756], [1.035, 4.611, 22.713], [6.28, 8.121, 22.686], [9.05, 2.858, 20.941], [2.284, 7.562, 18.381], [9.43, 9.823, 18.398], [1.853, 9.115, 13.767], [3.647, 10.124, 17.71], [10.22, 4.541, 19.19], [4.872, 4.642, 19.091], [6.322, 9.872, 20.732], [2.332, 6.362, 22.336], [0.702, 9.897, 17.421], [4.064, 6.297, 18.061], [2.327, 3.728, 16.507], [10.168, 1.109, 21.236], [2.291, 8.866, 16.831], [7.573, 9.863, 22.32], [5.209, 1.116, 19.169], [1.077, 9.863, 20.755], [7.53, 1.634, 18.122], [2.248, 5.097, 18.121], [2.332, 2.86, 22.336], [2.718, 10.132, 15.311], [10.165, 4.609, 21.238], [7.569, 8.748, 18.382], [7.573, 6.362, 22.323], [2.332, 9.862, 22.337], [9.049, 9.86, 20.939], [9.313, 6.392, 17.6], [3.652, 2.509, 17.633], [6.325, 2.861, 20.733], [4.097, 1.041, 16.141], [8.804, 2.651, 16.17], [8.745, 10.343, 16.541], [7.573, 2.859, 22.322], [3.48, 8.112, 22.752], [4.911, 4.614, 21.217], [4.6, 6.23, 14.942], [0.588, 6.308, 18.624], [1.077, 2.856, 20.754], [3.796, 2.863, 20.937], [7.575, 6.277, 18.528], [5.801, 2.909, 18.354], [2.881, 2.35, 15.184], [4.91, 8.116, 21.214], [4.912, 1.114, 21.216], [1.185, 7.88, 15.237], [1.036, 8.113, 22.713], [8.719, 4.609, 22.754], [5.845, 2.329, 16.293], [10.166, 8.112, 21.238], [1.566, 5.155, 15.108], [9.9, 1.162, 19.115], [10.23, 8.128, 19.213], [1.036, 1.114, 22.713], [8.722, 1.108, 22.755], [0.683, 2.838, 17.233], [9.05, 6.361, 20.944], [3.479, 4.613, 22.751], [4.836, 8.061, 19.111], [3.455, 2.285, 13.479], [7.542, 0.792, 14.166], [5.939, 5.465, 11.447], [6.074, 6.478, 17.363], [1.05, 7.496, 12.766], [0.761, 0.288, 13.529], [7.449, 8.9, 16.312], [3.703, 8.776, 13.138], [2.488, 9.751, 19.407], [2.411, 3.076, 19.27], [8.245, 4.152, 9.089], [0.481, 1.063, 16.336], [4.166, 4.912, 16.274], [0.512, 6.272, 14.082], [3.834, 7.514, 16.206], [7.542, 1.289, 16.085]]}, "structure_after_r2SCAN": {"cell_angstrom": [10.5, 10.5, 28.0], "elements": "Si Si Si O O Si O Si O O O O O Si O Si O Si O O O Si O O Si O O O O O Si Si Si O Si Si O Si O O O O Si O Si O O O O O Si Si O O O Si Si O O O Si O O Si O O O O O O O O Hf O O O Hf O O O O O O O O O O O Hf Hf O O O O Hf O Hf Hf Hf Hf Hf O O O O Hf O Hf O Hf Hf O O O O Hf O O Hf O Hf Hf Hf O O Hf Hf O Hf Hf O O O O Hf O O O O O O O O O Li O O O O O Li O Li Li Li Li O Ta O Ta", "tags": "1000001001111010101000100000111111001100000110100011111111101111011010001222122122122221111112211121212112121222112111222112211122122121112212211111111111111111", "positions_angstrom": [[7.962, 7.028, 13.856], [4.351, 6.326, 8.827], [2.448, 8.462, 7.978], [2.838, 4.144, 6.138], [7.627, 9.33, 5.28], [5.653, 1.527, 7.728], [5.291, 0.596, 8.953], [7.677, 0.293, 5.975], [6.146, 0.677, 6.408], [0.057, 4.748, 12.55], [8.147, 6.841, 12.241], [3.847, 6.152, 10.369], [6.628, 6.336, 14.32], [7.079, 5.138, 6.081], [8.702, 9.996, 11.906], [1.261, 4.443, 6.388], [1.986, 4.049, 10.285], [0.442, 7.311, 6.329], [3.977, 10.184, 11.012], [1.574, 8.473, 6.595], [0.241, 3.421, 5.587], [9.214, 2.897, 5.903], [8.132, 4.169, 11.691], [8.537, 1.519, 5.244], [8.112, 7.9, 5.911], [5.745, 7.101, 8.669], [7.882, 7.853, 7.532], [10.353, 6.924, 7.78], [9.946, 3.749, 10.079], [0.505, 0.215, 10.798], [0.106, 7.556, 9.292], [9.496, 10.161, 10.53], [7.553, 5.656, 11.38], [0.362, 6.157, 10.054], [7.291, 6.694, 8.521], [4.309, 4.074, 6.817], [6.208, 9.533, 12.275], [7.568, 9.897, 13.077], [3.362, 9.729, 8.326], [4.557, 2.524, 7.129], [8.149, 4.062, 5.519], [8.451, 0.153, 7.393], [8.473, 1.536, 8.261], [9.532, 8.676, 9.797], [3.834, 0.242, 9.541], [7.405, 5.312, 7.672], [1.475, 8.385, 9.25], [3.285, 7.091, 7.893], [7.002, 2.208, 8.331], [9.685, 7.836, 5.476], [4.644, 9.918, 12.538], [9.692, 3.693, 11.757], [8.012, 6.134, 9.844], [4.053, 5.547, 13.146], [9.985, 2.186, 12.239], [0.731, 1.132, 12.148], [2.866, 2.81, 10.769], [8.865, 0.934, 9.692], [2.107, 2.026, 11.979], [4.376, 4.826, 8.251], [4.423, 5.228, 11.634], [7.922, 8.638, 14.087], [4.162, 3.586, 11.36], [0.71, 4.654, 9.574], [0.984, 4.418, 8.008], [3.071, 1.698, 9.596], [4.506, 0.636, 13.544], [9.368, 2.627, 7.501], [9.287, 6.396, 14.512], [7.318, 6.586, 5.346], [1.026, 5.926, 5.75], [5.529, 4.662, 5.891], [5.566, 9.449, 18.307], [3.592, 6.056, 20.732], [6.079, 0.809, 22.491], [3.592, 9.555, 20.734], [9.154, 2.676, 18.025], [6.122, 6.056, 20.534], [0.875, 6.052, 20.555], [7.364, 3.977, 18.294], [6.078, 4.307, 22.488], [3.28, 0.802, 22.552], [5.869, 10.075, 16.353], [8.519, 7.803, 22.554], [0.834, 4.302, 22.511], [6.079, 7.812, 22.484], [8.849, 2.549, 20.74], [2.088, 7.257, 18.198], [9.296, 9.536, 18.204], [1.93, 8.897, 13.573], [3.53, 9.814, 17.575], [10.034, 4.25, 18.995], [4.708, 4.376, 18.908], [6.121, 9.563, 20.53], [2.131, 6.053, 22.135], [0.591, 9.59, 17.269], [3.804, 5.968, 17.939], [2.165, 3.425, 16.352], [9.966, 0.8, 21.035], [2.193, 8.581, 16.673], [7.372, 9.554, 22.119], [5.064, 0.813, 18.965], [0.876, 9.554, 20.554], [7.384, 1.406, 17.961], [2.041, 4.784, 17.986], [2.131, 2.551, 22.134], [2.691, 9.857, 15.167], [9.964, 4.3, 21.037], [7.408, 8.468, 18.113], [7.372, 6.053, 22.122], [2.131, 9.553, 22.135], [8.848, 9.551, 20.738], [9.079, 6.078, 17.426], [3.456, 2.205, 17.502], [6.124, 2.552, 20.532], [3.979, 0.79, 16.022], [8.584, 2.543, 16.022], [8.653, 10.197, 16.375], [7.372, 2.55, 22.121], [3.279, 7.803, 22.551], [4.71, 4.305, 21.015], [4.8, 5.964, 15.089], [0.375, 6.015, 18.438], [0.876, 2.547, 20.552], [3.594, 2.554, 20.736], [7.339, 5.999, 18.29], [5.646, 2.636, 18.229], [2.745, 2.071, 15.029], [4.709, 7.807, 21.013], [4.712, 0.805, 21.015], [1.181, 7.674, 15.044], [0.835, 7.804, 22.512], [8.518, 4.3, 22.552], [5.685, 2.12, 16.15], [9.965, 7.803, 21.037], [1.449, 4.881, 14.987], [9.734, 0.862, 18.92], [10.035, 7.821, 19.01], [0.836, 0.804, 22.512], [8.522, 0.799, 22.553], [0.506, 2.52, 17.056], [8.849, 6.052, 20.742], [3.278, 4.304, 22.55], [4.724, 7.694, 18.89], [3.519, 2.15, 13.419], [7.489, 0.687, 14.012], [5.999, 5.44, 11.328], [5.916, 6.119, 16.966], [1.198, 7.259, 12.588], [0.847, 0.081, 13.324], [7.341, 8.789, 16.111], [3.785, 8.616, 12.966], [2.248, 9.502, 19.216], [2.191, 2.723, 19.079], [8.268, 4.166, 9.089], [0.324, 0.742, 16.222], [3.979, 4.605, 16.204], [0.562, 6.095, 13.936], [3.737, 7.232, 16.099], [7.399, 1.131, 15.946]]}, "run_times": ["melt and quench of 2 cells with the learned potential PET-MAD, 64 runs (160 atoms): 2,686 to 5,239 s each on 4 vCPUs (AMD EPYC, Intel Xeon).", "r²SCAN relaxation, 127 runs (160 atoms): 99 to 911 s each on 16 vCPUs (AMD EPYC, Intel Xeon).", "HSE06 single point, 3 runs (160 atoms): 622 to 738 s each on 16 vCPUs (Intel Xeon)."]}